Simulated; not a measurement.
{"series": "On amorphous HfO₂ with 6.7 F per nm², a compound of Al hands one Cl to one Hf atom, and leaves with one of the surface's halogen atoms", "what_changes": "the ligands that stay", "about": "These values are gathered from the members' own records, and the series may have further members that aren't given here. A pair of members is compared in the methods that have both. The methods disagree on it if two put it in opposite orders, each by more than any stated margin, and it's otherwise too close to tell if one is within that margin. Signs are counted likewise. A percentage is null where the mean size is within the margin. Agreement between methods doesn't show that they're right.", "quantities": [{"quantity": "the barrier from the lowest earlier minimum on the surface to the saddle, in eV", "methods_and_checks": ["A model of a step in thermal atomic layer etching. Materials and reagents are varied systematically, so this pair needn't be a known or workable etch. A star marks what is bound to the surface. Each gas is the one written molecule, though some would condense or form dimers, as those of Al and Ga do strongly. Plane-wave PAW DFT on slabs in the DFT code, with no zero-point terms. A learned potential proposed the structures, r²SCAN+rVV10 converged them, and any other method is a single point on those. This sort missed our check against the temperatures at which chlorosilanes begin to exchange Cl for F on fluoride powders, which tests only an order. Over 14 cases, the path's highest point over the free reagent in r²SCAN+rVV10 put 16 of 22 like pairs (73%) in the measured order, where the mark was 75% and chance gives 50%. No other reagent or sort of surface was tested. Si(CH₃)₄, which doesn't react, lay above SiCl₄ on 5 of the 5 fluorides that have both values, where the mark was 5 of 6. No single step's measured barrier was found. RPBE has no dispersion term, so can put a state that dispersion binds, as it does a large adsorbed molecule, far too high. The methods' agreement is therefore also counted without it. A search with twice the effort and another seed led DFT to a highest saddle or a product over 0.1 eV lower in 8 of 28 repeated cases (by up to 1.19 eV), and to another sort of outcome in 3. On bare oxides alone, it found a lower one in 4 of 7. "], "members": [{"member": "AlCl(CH₃)₂", "note": "F* + AlCl(CH₃)₂ → Cl* + AlF(CH₃)₂. Al goes to a terminal F of the same Hf atom. The Al–F bond is already made at the path's start, and its forming may have a barrier. In r²SCAN+rVV10 this path's own products lie 1.3 eV above the saddle. No path was converged up to one of its minima, so a higher saddle may lie there. The whole face can rebuild to a lower form. Its starting surface lies 0.2 eV above its lowest form. Its own record lists a doubt. It counts from the gas bound at another site.", "r²SCAN+rVV10": 0.75, "HSE06-D3(BJ)": 1.01, "rev-vdW-DF2": 0.82, "RPBE": 0.71, "ωB97M-V": 0.83}, {"member": "AlCl₂(CH₃)", "note": "F* + AlCl₂(CH₃) → Cl* + AlFCl(CH₃). Al goes to a terminal F of the same Hf atom. The Al–F bond is already made at the path's start, and its forming may have a barrier. In r²SCAN+rVV10 this path's own products lie 1.7 eV above the saddle. No path was converged up to one of its minima, so a higher saddle may lie there. The whole face can rebuild to a lower form. Its starting surface lies 0.2 eV above its lowest form. Its own record lists a doubt. It counts from the gas bound at another site.", "r²SCAN+rVV10": 0.64, "HSE06-D3(BJ)": 0.82, "rev-vdW-DF2": 0.66, "RPBE": 0.67, "ωB97M-V": 0.68}, {"member": "AlCl₃", "note": "F* + AlCl₃ → Cl* + AlFCl₂. Al goes to a bridging F of the same Hf atom. In r²SCAN+rVV10 this path's own products lie 1.8 eV above the saddle. No path was converged up to one of its minima, so a higher saddle may lie there. The whole face can rebuild to a lower form. Its starting surface lies 0.2 eV above its lowest form. Its own record lists a doubt. In the adsorbed complex, from which the barrier counts, the gas is bonded to Hf73, Hf74 and F77 and not to the reacting site. In r²SCAN+rVV10 0.52 eV of that value is its move from there to the path's start.", "r²SCAN+rVV10": 0.57, "HSE06-D3(BJ)": 0.71, "rev-vdW-DF2": 0.59, "RPBE": 0.57, "ωB97M-V": 0.57}], "agreement": {"margin": 0.03, "all methods but RPBE": {"on_each_member's_sign": {"agree": 3, "disagree": 0}, "on_each_pair's_order": {"agree": 3, "disagree": 0}}, "all methods": {"on_each_member's_sign": {"agree": 3, "disagree": 0}, "on_each_pair's_order": {"agree": 3, "disagree": 0}}, "HSE06-D3(BJ) against r²SCAN+rVV10": {"on_each_member's_sign": {"agree": 3, "disagree": 0}, "on_each_pair's_order": {"agree": 3, "disagree": 0}, "mean_difference": 0.193, "mean_absolute_difference_as_percent_of_the_mean_size": 29.6, "mean_absolute_difference_in_changes_between_members_as_percent_of_their_mean_size": 66.7}, "rev-vdW-DF2 against r²SCAN+rVV10": {"on_each_member's_sign": {"agree": 3, "disagree": 0}, "on_each_pair's_order": {"agree": 3, "disagree": 0}, "mean_difference": 0.0367, "mean_absolute_difference_as_percent_of_the_mean_size": 5.6, "mean_absolute_difference_in_changes_between_members_as_percent_of_their_mean_size": 27.8}, "ωB97M-V against r²SCAN+rVV10": {"on_each_member's_sign": {"agree": 3, "disagree": 0}, "on_each_pair's_order": {"agree": 3, "disagree": 0}, "mean_difference": 0.04, "mean_absolute_difference_as_percent_of_the_mean_size": 6.1, "mean_absolute_difference_in_changes_between_members_as_percent_of_their_mean_size": 44.4}, "RPBE against r²SCAN+rVV10": {"on_each_member's_sign": {"agree": 3, "disagree": 0}, "on_each_pair's_order": {"agree": 3, "disagree": 0}, "mean_difference": -0.00333, "mean_absolute_difference_as_percent_of_the_mean_size": 3.6, "mean_absolute_difference_in_changes_between_members_as_percent_of_their_mean_size": 38.9}}}, {"quantity": "the largest rise on the whole way from the reactants to the products, any desorption included, in eV", "methods_and_checks": ["A model of a step in thermal atomic layer etching. Materials and reagents are varied systematically, so this pair needn't be a known or workable etch. A star marks what is bound to the surface. Each gas is the one written molecule, though some would condense or form dimers, as those of Al and Ga do strongly. Plane-wave PAW DFT on slabs in the DFT code, with no zero-point terms. A learned potential proposed the structures, r²SCAN+rVV10 converged them, and any other method is a single point on those. This sort missed our check against the temperatures at which chlorosilanes begin to exchange Cl for F on fluoride powders, which tests only an order. Over 14 cases, the path's highest point over the free reagent in r²SCAN+rVV10 put 16 of 22 like pairs (73%) in the measured order, where the mark was 75% and chance gives 50%. No other reagent or sort of surface was tested. Si(CH₃)₄, which doesn't react, lay above SiCl₄ on 5 of the 5 fluorides that have both values, where the mark was 5 of 6. No single step's measured barrier was found. RPBE has no dispersion term, so can put a state that dispersion binds, as it does a large adsorbed molecule, far too high. The methods' agreement is therefore also counted without it. A search with twice the effort and another seed led DFT to a highest saddle or a product over 0.1 eV lower in 8 of 28 repeated cases (by up to 1.19 eV), and to another sort of outcome in 3. On bare oxides alone, it found a lower one in 4 of 7. "], "members": [{"member": "AlCl(CH₃)₂", "note": "F* + AlCl(CH₃)₂ → Cl* + AlF(CH₃)₂. Al goes to a terminal F of the same Hf atom. The Al–F bond is already made at the path's start, and its forming may have a barrier. In r²SCAN+rVV10 this path's own products lie 1.3 eV above the saddle. No path was converged up to one of its minima, so a higher saddle may lie there. The whole face can rebuild to a lower form. Its starting surface lies 0.2 eV above its lowest form. In r²SCAN+rVV10 it is the leaving molecule's desorption (with any later settling of the surface), after the exchange, from the most strongly bound state that was found, into which no path was calculated. Along the path alone it's 2.06 eV. Its own record lists a doubt.", "r²SCAN+rVV10": 2.41, "HSE06-D3(BJ)": 2.41, "rev-vdW-DF2": 2.03, "RPBE": 1.21, "ωB97M-V": 2.35}, {"member": "AlCl₂(CH₃)", "note": "F* + AlCl₂(CH₃) → Cl* + AlFCl(CH₃). Al goes to a terminal F of the same Hf atom. The Al–F bond is already made at the path's start, and its forming may have a barrier. In r²SCAN+rVV10 this path's own products lie 1.7 eV above the saddle. No path was converged up to one of its minima, so a higher saddle may lie there. The whole face can rebuild to a lower form. Its starting surface lies 0.2 eV above its lowest form. In r²SCAN+rVV10 it is the leaving molecule's desorption (with any later settling of the surface), after the exchange, from the most strongly bound state that was found, into which no path was calculated. Along the path alone it's 2.37 eV. Its own record lists a doubt.", "r²SCAN+rVV10": 2.68, "HSE06-D3(BJ)": 2.67, "rev-vdW-DF2": 2.26, "RPBE": 1.36, "ωB97M-V": 2.61}, {"member": "AlCl₃", "note": "F* + AlCl₃ → Cl* + AlFCl₂. Al goes to a bridging F of the same Hf atom. In r²SCAN+rVV10 this path's own products lie 1.8 eV above the saddle. No path was converged up to one of its minima, so a higher saddle may lie there. The whole face can rebuild to a lower form. Its starting surface lies 0.2 eV above its lowest form. In r²SCAN+rVV10 it is the leaving molecule's desorption (with any later settling of the surface), after the exchange, from the most strongly bound state that was found, into which no path was calculated. Along the path alone it's 2.36 eV. Its own record lists a doubt.", "r²SCAN+rVV10": 2.65, "HSE06-D3(BJ)": 2.7, "rev-vdW-DF2": 2.18, "RPBE": 1.06, "ωB97M-V": 2.62}], "agreement": {"margin": 0.03, "all methods but RPBE": {"on_each_member's_sign": {"agree": 3, "disagree": 0}, "on_each_pair's_order": {"agree": 2, "disagree": 0, "too_close_to_tell": 1}}, "all methods": {"on_each_member's_sign": {"agree": 3, "disagree": 0}, "on_each_pair's_order": {"agree": 1, "disagree": 1, "too_close_to_tell": 1}}, "HSE06-D3(BJ) against r²SCAN+rVV10": {"on_each_member's_sign": {"agree": 3, "disagree": 0}, "on_each_pair's_order": {"agree": 2, "disagree": 0, "too_close_to_tell": 1}, "mean_difference": 0.0133, "mean_absolute_difference_as_percent_of_the_mean_size": 0.8, "mean_absolute_difference_in_changes_between_members_as_percent_of_their_mean_size": 22.2}, "rev-vdW-DF2 against r²SCAN+rVV10": {"on_each_member's_sign": {"agree": 3, "disagree": 0}, "on_each_pair's_order": {"agree": 2, "disagree": 0, "too_close_to_tell": 1}, "mean_difference": -0.423, "mean_absolute_difference_as_percent_of_the_mean_size": 16.4, "mean_absolute_difference_in_changes_between_members_as_percent_of_their_mean_size": 33.3}, "ωB97M-V against r²SCAN+rVV10": {"on_each_member's_sign": {"agree": 3, "disagree": 0}, "on_each_pair's_order": {"agree": 2, "disagree": 0, "too_close_to_tell": 1}, "mean_difference": -0.0533, "mean_absolute_difference_as_percent_of_the_mean_size": 2.1, "mean_absolute_difference_in_changes_between_members_as_percent_of_their_mean_size": 14.8}, "RPBE against r²SCAN+rVV10": {"on_each_member's_sign": {"agree": 3, "disagree": 0}, "on_each_pair's_order": {"agree": 1, "disagree": 1, "too_close_to_tell": 1}, "mean_difference": -1.37, "mean_absolute_difference_as_percent_of_the_mean_size": 53.1, "mean_absolute_difference_in_changes_between_members_as_percent_of_their_mean_size": 144.4}}}, {"quantity": "the saddle's energy from the gas, in eV", "methods_and_checks": ["A model of a step in thermal atomic layer etching. Materials and reagents are varied systematically, so this pair needn't be a known or workable etch. A star marks what is bound to the surface. Each gas is the one written molecule, though some would condense or form dimers, as those of Al and Ga do strongly. Plane-wave PAW DFT on slabs in the DFT code, with no zero-point terms. A learned potential proposed the structures, r²SCAN+rVV10 converged them, and any other method is a single point on those. This sort missed our check against the temperatures at which chlorosilanes begin to exchange Cl for F on fluoride powders, which tests only an order. Over 14 cases, the path's highest point over the free reagent in r²SCAN+rVV10 put 16 of 22 like pairs (73%) in the measured order, where the mark was 75% and chance gives 50%. No other reagent or sort of surface was tested. Si(CH₃)₄, which doesn't react, lay above SiCl₄ on 5 of the 5 fluorides that have both values, where the mark was 5 of 6. No single step's measured barrier was found. RPBE has no dispersion term, so can put a state that dispersion binds, as it does a large adsorbed molecule, far too high. The methods' agreement is therefore also counted without it. A search with twice the effort and another seed led DFT to a highest saddle or a product over 0.1 eV lower in 8 of 28 repeated cases (by up to 1.19 eV), and to another sort of outcome in 3. On bare oxides alone, it found a lower one in 4 of 7. "], "members": [{"member": "AlCl(CH₃)₂", "note": "F* + AlCl(CH₃)₂ → Cl* + AlF(CH₃)₂. Al goes to a terminal F of the same Hf atom. The Al–F bond is already made at the path's start, and its forming may have a barrier. In r²SCAN+rVV10 this path's own products lie 1.3 eV above the saddle. No path was converged up to one of its minima, so a higher saddle may lie there. The whole face can rebuild to a lower form. Its starting surface lies 0.2 eV above its lowest form. Its own record lists a doubt.", "r²SCAN+rVV10": -1.28, "HSE06-D3(BJ)": -1.15, "rev-vdW-DF2": -0.86, "RPBE": 0.26, "ωB97M-V": -1.25}, {"member": "AlCl₂(CH₃)", "note": "F* + AlCl₂(CH₃) → Cl* + AlFCl(CH₃). Al goes to a terminal F of the same Hf atom. The Al–F bond is already made at the path's start, and its forming may have a barrier. In r²SCAN+rVV10 this path's own products lie 1.7 eV above the saddle. No path was converged up to one of its minima, so a higher saddle may lie there. The whole face can rebuild to a lower form. Its starting surface lies 0.2 eV above its lowest form. Its own record lists a doubt.", "r²SCAN+rVV10": -1.72, "HSE06-D3(BJ)": -1.63, "rev-vdW-DF2": -1.33, "RPBE": -0.25, "ωB97M-V": -1.67}, {"member": "AlCl₃", "note": "F* + AlCl₃ → Cl* + AlFCl₂. Al goes to a bridging F of the same Hf atom. In r²SCAN+rVV10 this path's own products lie 1.8 eV above the saddle. No path was converged up to one of its minima, so a higher saddle may lie there. The whole face can rebuild to a lower form. Its starting surface lies 0.2 eV above its lowest form. Its own record lists a doubt.", "r²SCAN+rVV10": -1.77, "HSE06-D3(BJ)": -1.69, "rev-vdW-DF2": -1.37, "RPBE": -0.33, "ωB97M-V": -1.73}], "agreement": {"margin": 0.03, "all methods but RPBE": {"on_each_member's_sign": {"agree": 3, "disagree": 0}, "on_each_pair's_order": {"agree": 3, "disagree": 0}}, "all methods": {"on_each_member's_sign": {"agree": 2, "disagree": 1}, "on_each_pair's_order": {"agree": 3, "disagree": 0}}, "HSE06-D3(BJ) against r²SCAN+rVV10": {"on_each_member's_sign": {"agree": 3, "disagree": 0}, "on_each_pair's_order": {"agree": 3, "disagree": 0}, "mean_difference": 0.1, "mean_absolute_difference_as_percent_of_the_mean_size": 6.3, "mean_absolute_difference_in_changes_between_members_as_percent_of_their_mean_size": 10.2}, "rev-vdW-DF2 against r²SCAN+rVV10": {"on_each_member's_sign": {"agree": 3, "disagree": 0}, "on_each_pair's_order": {"agree": 3, "disagree": 0}, "mean_difference": 0.403, "mean_absolute_difference_as_percent_of_the_mean_size": 25.4, "mean_absolute_difference_in_changes_between_members_as_percent_of_their_mean_size": 6.1}, "ωB97M-V against r²SCAN+rVV10": {"on_each_member's_sign": {"agree": 3, "disagree": 0}, "on_each_pair's_order": {"agree": 3, "disagree": 0}, "mean_difference": 0.04, "mean_absolute_difference_as_percent_of_the_mean_size": 2.5, "mean_absolute_difference_in_changes_between_members_as_percent_of_their_mean_size": 4.1}, "RPBE against r²SCAN+rVV10": {"on_each_member's_sign": {"agree": 2, "disagree": 1}, "on_each_pair's_order": {"agree": 3, "disagree": 0}, "mean_difference": 1.48, "mean_absolute_difference_as_percent_of_the_mean_size": 93.3, "mean_absolute_difference_in_changes_between_members_as_percent_of_their_mean_size": 20.4}}}, {"quantity": "the adsorption energy, in eV", "methods_and_checks": ["A model of a step in thermal atomic layer etching. Materials and reagents are varied systematically, so this pair needn't be a known or workable etch. A star marks what is bound to the surface. Each gas is the one written molecule, though some would condense or form dimers, as those of Al and Ga do strongly. Plane-wave PAW DFT on slabs in the DFT code, with no zero-point terms. A learned potential proposed the structures, r²SCAN+rVV10 converged them, and any other method is a single point on those. This sort missed our check against the temperatures at which chlorosilanes begin to exchange Cl for F on fluoride powders, which tests only an order. Over 14 cases, the path's highest point over the free reagent in r²SCAN+rVV10 put 16 of 22 like pairs (73%) in the measured order, where the mark was 75% and chance gives 50%. No other reagent or sort of surface was tested. Si(CH₃)₄, which doesn't react, lay above SiCl₄ on 5 of the 5 fluorides that have both values, where the mark was 5 of 6. No single step's measured barrier was found. RPBE has no dispersion term, so can put a state that dispersion binds, as it does a large adsorbed molecule, far too high. The methods' agreement is therefore also counted without it. A search with twice the effort and another seed led DFT to a highest saddle or a product over 0.1 eV lower in 8 of 28 repeated cases (by up to 1.19 eV), and to another sort of outcome in 3. On bare oxides alone, it found a lower one in 4 of 7. "], "members": [{"member": "AlCl(CH₃)₂", "note": "F* + AlCl(CH₃)₂ → Cl* + AlF(CH₃)₂. The gas is bound as an adduct, by its Al to the surface's O. The whole face can rebuild to a lower form. Its starting surface lies 0.2 eV above its lowest form. Its own record lists a doubt.", "r²SCAN+rVV10": -2.03, "HSE06-D3(BJ)": -2.16, "rev-vdW-DF2": -1.68, "RPBE": -0.45, "ωB97M-V": -2.09}, {"member": "AlCl₂(CH₃)", "note": "F* + AlCl₂(CH₃) → Cl* + AlFCl(CH₃). The gas is bound as an adduct, by its Al to the surface's F. The whole face can rebuild to a lower form. Its starting surface lies 0.2 eV above its lowest form. Its own record lists a doubt.", "r²SCAN+rVV10": -2.36, "HSE06-D3(BJ)": -2.44, "rev-vdW-DF2": -1.99, "RPBE": -0.92, "ωB97M-V": -2.35}, {"member": "AlCl₃", "note": "F* + AlCl₃ → Cl* + AlFCl₂. The gas is bound as an adduct, by its Al to the surface's F. The whole face can rebuild to a lower form. Its starting surface lies 0.2 eV above its lowest form. Its own record lists a doubt.", "r²SCAN+rVV10": -2.34, "HSE06-D3(BJ)": -2.4, "rev-vdW-DF2": -1.95, "RPBE": -0.89, "ωB97M-V": -2.29}], "agreement": {"margin": 0.03, "all methods but RPBE": {"on_each_member's_sign": {"agree": 3, "disagree": 0}, "on_each_pair's_order": {"agree": 2, "disagree": 0, "too_close_to_tell": 1}}, "all methods": {"on_each_member's_sign": {"agree": 3, "disagree": 0}, "on_each_pair's_order": {"agree": 2, "disagree": 0, "too_close_to_tell": 1}}, "HSE06-D3(BJ) against r²SCAN+rVV10": {"on_each_member's_sign": {"agree": 3, "disagree": 0}, "on_each_pair's_order": {"agree": 2, "disagree": 0, "too_close_to_tell": 1}, "mean_difference": -0.09, "mean_absolute_difference_as_percent_of_the_mean_size": 4.0, "mean_absolute_difference_in_changes_between_members_as_percent_of_their_mean_size": 21.2}, "rev-vdW-DF2 against r²SCAN+rVV10": {"on_each_member's_sign": {"agree": 3, "disagree": 0}, "on_each_pair's_order": {"agree": 2, "disagree": 0, "too_close_to_tell": 1}, "mean_difference": 0.37, "mean_absolute_difference_as_percent_of_the_mean_size": 16.5, "mean_absolute_difference_in_changes_between_members_as_percent_of_their_mean_size": 12.1}, "ωB97M-V against r²SCAN+rVV10": {"on_each_member's_sign": {"agree": 3, "disagree": 0}, "on_each_pair's_order": {"agree": 2, "disagree": 0, "too_close_to_tell": 1}, "mean_difference": 0.0, "mean_absolute_difference_as_percent_of_the_mean_size": 1.8, "mean_absolute_difference_in_changes_between_members_as_percent_of_their_mean_size": 33.3}, "RPBE against r²SCAN+rVV10": {"on_each_member's_sign": {"agree": 3, "disagree": 0}, "on_each_pair's_order": {"agree": 2, "disagree": 0, "too_close_to_tell": 1}, "mean_difference": 1.49, "mean_absolute_difference_as_percent_of_the_mean_size": 66.4, "mean_absolute_difference_in_changes_between_members_as_percent_of_their_mean_size": 42.4}}}, {"quantity": "the reaction energy, in eV", "methods_and_checks": ["A model of a step in thermal atomic layer etching. Materials and reagents are varied systematically, so this pair needn't be a known or workable etch. A star marks what is bound to the surface. Each gas is the one written molecule, though some would condense or form dimers, as those of Al and Ga do strongly. Plane-wave PAW DFT on slabs in the DFT code, with no zero-point terms. A learned potential proposed the structures, r²SCAN+rVV10 converged them, and any other method is a single point on those. This sort missed our check against the temperatures at which chlorosilanes begin to exchange Cl for F on fluoride powders, which tests only an order. Over 14 cases, the path's highest point over the free reagent in r²SCAN+rVV10 put 16 of 22 like pairs (73%) in the measured order, where the mark was 75% and chance gives 50%. No other reagent or sort of surface was tested. Si(CH₃)₄, which doesn't react, lay above SiCl₄ on 5 of the 5 fluorides that have both values, where the mark was 5 of 6. No single step's measured barrier was found. RPBE has no dispersion term, so can put a state that dispersion binds, as it does a large adsorbed molecule, far too high. The methods' agreement is therefore also counted without it. A search with twice the effort and another seed led DFT to a highest saddle or a product over 0.1 eV lower in 8 of 28 repeated cases (by up to 1.19 eV), and to another sort of outcome in 3. On bare oxides alone, it found a lower one in 4 of 7. "], "members": [{"member": "AlCl(CH₃)₂", "note": "F* + AlCl(CH₃)₂ → Cl* + AlF(CH₃)₂. The whole face can rebuild to a lower form. The surfaces before and after are each in the lowest form that was found with the ligand on that atom, and not the path's own. Any moves count from a rebuilt surface, 0.21 eV below the prepared one in r²SCAN+rVV10, in which the Hf atom has 5 F and 1 O as neighbours. An O and an F beside that atom have traded sites. Its own record lists a doubt.", "r²SCAN+rVV10": -0.02, "rev-vdW-DF2": -0.06, "RPBE": 0.06, "HSE06-D3(BJ)": -0.11, "ωB97M-V": -0.03}, {"member": "AlCl₂(CH₃)", "note": "F* + AlCl₂(CH₃) → Cl* + AlFCl(CH₃). The whole face can rebuild to a lower form. The surfaces before and after are each in the lowest form that was found with the ligand on that atom, and not the path's own. Any moves count from a rebuilt surface, 0.21 eV below the prepared one in r²SCAN+rVV10, in which the Hf atom has 5 F and 1 O as neighbours. An O and an F beside that atom have traded sites. Its own record lists a doubt.", "r²SCAN+rVV10": -0.04, "rev-vdW-DF2": -0.08, "RPBE": 0.04, "HSE06-D3(BJ)": -0.13, "ωB97M-V": -0.06}, {"member": "AlCl₃", "note": "F* + AlCl₃ → Cl* + AlFCl₂. The whole face can rebuild to a lower form. The surfaces before and after are each in the lowest form that was found with the ligand on that atom, and not the path's own. Any moves count from a rebuilt surface, 0.21 eV below the prepared one in r²SCAN+rVV10, in which the Hf atom has 5 F and 1 O as neighbours. An O and an F beside that atom have traded sites. Its own record lists a doubt.", "r²SCAN+rVV10": -0.03, "rev-vdW-DF2": -0.07, "RPBE": 0.05, "HSE06-D3(BJ)": -0.12, "ωB97M-V": -0.04}], "agreement": {"margin": 0.03, "all methods but RPBE": {"on_each_member's_sign": {"agree": 1, "disagree": 0, "too_close_to_tell": 2}, "on_each_pair's_order": {"agree": 0, "disagree": 0, "too_close_to_tell": 3}}, "all methods": {"on_each_member's_sign": {"agree": 0, "disagree": 3}, "on_each_pair's_order": {"agree": 0, "disagree": 0, "too_close_to_tell": 3}}, "rev-vdW-DF2 against r²SCAN+rVV10": {"on_each_member's_sign": {"agree": 1, "disagree": 0, "too_close_to_tell": 2}, "on_each_pair's_order": {"agree": 0, "disagree": 0, "too_close_to_tell": 3}, "mean_difference": -0.04, "mean_absolute_difference_as_percent_of_the_mean_size": null, "mean_absolute_difference_in_changes_between_members_as_percent_of_their_mean_size": null}, "HSE06-D3(BJ) against r²SCAN+rVV10": {"on_each_member's_sign": {"agree": 1, "disagree": 0, "too_close_to_tell": 2}, "on_each_pair's_order": {"agree": 0, "disagree": 0, "too_close_to_tell": 3}, "mean_difference": -0.09, "mean_absolute_difference_as_percent_of_the_mean_size": null, "mean_absolute_difference_in_changes_between_members_as_percent_of_their_mean_size": null}, "ωB97M-V against r²SCAN+rVV10": {"on_each_member's_sign": {"agree": 1, "disagree": 0, "too_close_to_tell": 2}, "on_each_pair's_order": {"agree": 0, "disagree": 0, "too_close_to_tell": 3}, "mean_difference": -0.0133, "mean_absolute_difference_as_percent_of_the_mean_size": null, "mean_absolute_difference_in_changes_between_members_as_percent_of_their_mean_size": null}, "RPBE against r²SCAN+rVV10": {"on_each_member's_sign": {"agree": 0, "disagree": 1, "too_close_to_tell": 2}, "on_each_pair's_order": {"agree": 0, "disagree": 0, "too_close_to_tell": 3}, "mean_difference": 0.08, "mean_absolute_difference_as_percent_of_the_mean_size": null, "mean_absolute_difference_in_changes_between_members_as_percent_of_their_mean_size": null}}}]}